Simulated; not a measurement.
{"formula": "CuAu2Zn", "space_group": "P4/mmm", "property": "orbital make-up of the electronic states", "method": {"name": "r²SCAN, with Löwdin's projections of the states", "program": "our DFT code", "known_error": "In our tests on 61 crystals, our DFT code and VASP agreed within 0.05 eV on a centre and 1 point on a share nine times in ten, but another choice of orbitals often changes a share by 10 to 60% of itself, and typically moves a centre by 0.1 eV, or by 0.3 for an early metal's d and 0.7 for a metal's p."}, "notes": ["Our DFT code projects the states on free atoms' orbitals, made orthogonal by Löwdin's method, and our own script averages over energy, so counts and shares are approximate.", "A shell's centre is the mean energy of the middle 80% of its filled states, over all its element's atoms, and its marks are the means around their 10% and 90% points. Its count includes its share of the bonds, so a formally empty shell has one too.", "In our tests against measurement (in arXiv:1505.05245 and arXiv:2007.11150), r²SCAN put the d states of Zn and Cd 1.6 to 3.2 eV too high.", "Energies are from the Fermi level, and states are counted down to −12 eV, or −17 for Zn 3d. A shell may have gaps between its marks, so its centre is a mean and needn't be a level. Weight in a distant band can pull a mark far out, and the centre too.", "Densities of states are of both spins, and are converged to about 5%, except beside narrow peaks and in dips. Those at the Fermi level are averaged over about 0.1 eV, so beside a steep edge they take in its tail.", "These states are calculated without spin–orbit coupling, which would split Au 5d."], "caution": "Some of these results are doubtful; see the notes after them.", "values": {"filled_shells": {"Cu 3d": {"electrons_per_atom": 9.8, "centre_eV": -2.56, "lower_mark_eV": -4.6, "upper_mark_eV": -1.9}, "Au 5d": {"electrons_per_atom": 9.8, "centre_eV": -4.98, "lower_mark_eV": -6.7, "upper_mark_eV": -3.0}, "Zn 3d": {"electrons_per_atom": 10.0, "centre_eV": -7.86, "lower_mark_eV": -8.2, "upper_mark_eV": -6.6}}, "states_at_the_fermi_level_per_eV_per_atom": 0.26, "mean_states_per_eV_per_atom_in_ranges_from_the_fermi_level": {"−1.5 to 0 eV": 0.31, "−0.3 to 0 eV": 0.28, "0 to 0.3 eV": 0.26, "0 to 1.5 eV": 0.24}, "shares_at_the_fermi_level_percent": {"Au 5d": 13, "Cu 3d": 10, "Zn 3d": 1, "the rest": 77}, "states_at_the_fermi_level_per_eV_per_atom_of_its_element": {"Cu 3d": 0.1, "Au 5d": 0.068, "Zn 3d": 0.006}}, "structure": {"cell": {"a": 3.157, "c": 6.034}, "sites": [["Cu", "1a", 0, 0, 0], ["Au", "2h", 0.5, 0.5, 0.2465], ["Zn", "1b", 0, 0, 0.5]], "relaxed_in": "r²SCAN", "starting_structure": "a calculated one from the Open Quantum Materials Database"}, "ground_state": {"method": "r²SCAN", "program": "our DFT code", "energy_above_hull_meV_per_atom": 8, "magnetic_order": "none"}, "notes_on_the_results": {"notes": ["Within 1.5 eV of the Fermi level the density of states, per eV and atom and averaged over about 0.1 eV, is highest (0.36) at the lower end of that range. Within 1.5 eV of the Fermi level it is lowest (0.21) at +1.45 eV.", "The rest of the states lies in shells that aren't named, such as most elements' outer s, or in no orbital, as between the atoms. At the Fermi level it is so large that the named shells are a poor description. Most metals' empty p shells aren't projected on, so their neighbours' counts and shares take in part of that weight.", "The remaining notes are on the crystal's structure and ground state.", "The crystal's relaxation moved far from the starting structure.", "The crystal lies 8 meV per atom above another structure of this formula, one from the Materials Project in space group Fm-3m."]}, "run_times": {"this_property": ["Our DFT code, r²SCAN single point with density of states (4 atoms, 726 k-points, 4,851-point k-mesh for the density of states): 34 s on 4 vCPUs (Intel Xeon)."]}}